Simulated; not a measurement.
{"formula": "In5Ga2", "space_group": "P4/mbm", "property": "Bader charges", "method": {"name": "r²SCAN, with Bader's analysis of the density", "program": "our DFT code", "known_error": "In our tests on over 100 crystals, our DFT code's and VASP's mean charges of an element differed by 0.01 e in the median, and by about 0.3 e at most, in perchlorates, where our DFT code's match a calculation with all the electrons."}, "notes": ["A Bader charge is not an oxidation state: in a salt it's usually smaller, and in an alloy it also counts how the atoms share the space.", "Our own script averages the atoms' charges, and gives any maximum of the density on a bond between two like atoms of a non-metal or metalloid to those atoms.", "Electrons between the atoms, as in an electride, count as an atom's unless the density has a maximum there."], "caution": "The crystal's structure or ground state is in some doubt; see the notes after the results.", "structure": {"cell": {"a": 10.451, "c": 3.148}, "sites": [["In", "2c", 0, 0.5, 0.5], ["In", "8j", 0.0691, 0.2024, 0.5], ["Ga", "4g", 0.1783, 0.6783, 0]], "relaxed_in": "r²SCAN", "starting_structure": "a calculated one from the Open Quantum Materials Database"}, "values": {"mean_charges_e": {"In": 0.05, "Ga": -0.13}, "mean_basin_volumes_Å3": {"In": 26.0, "Ga": 20.9}}, "ground_state": {"method": "r²SCAN", "program": "our DFT code", "energy_above_hull_meV_per_atom": 81, "magnetic_order": "none"}, "notes_on_the_results": {"notes": ["The remaining notes are on the crystal's structure and ground state.", "Another structure of this formula, one from Alexandria in space group P-1, lies 19 meV per atom below the crystal."]}, "run_times": {"this_property": ["Our DFT code, r²SCAN single point with Bader charges (14 atoms, 256 k-points): 39 s on 4 vCPUs (Intel Xeon)."]}}